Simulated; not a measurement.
{"material": "amorphous Sn₄₅Zn₂₁Ga₂₀Zr₁₄ oxide", "family": "amorphous oxide semiconductors", "design": {"base": "Sn", "second": "Zr", "second_percent": 14, "third": "Ga", "third_percent": 20, "fourth": "Zn", "fourth_percent": 21}, "nominal_atomic_percent": {"Ga": 7.43, "O": 62.83, "Sn": 16.73, "Zn": 7.81, "Zr": 5.2}, "method": "One cell of this glass, which learned potentials quenched from the melt and DFT then relaxed. One cell's values scatter about the glass's. Springs kept the hot anions from pairing. So fast a quench leaves more disorder than a real glass has, and the composition may really crystallise or unmix. VASP then calculated the cells in r²SCAN+rVV10 at one k-point, without spin. A cell counts as relaxed if no force is over 0.15 eV/Å. A learned potential proposes how the ions follow a strain or a field, and directions in which it slides are pinned. That can leave one cell's modulus a fifth too high. The moduli are Voigt's averages, an upper bound. Neighbours are counted within 1.32 times the cation's usual distance to its three nearest anions, and their means are over the cations. The mean bond length averages each kind of bond's median. The formation energy is from the elements' crystals and molecules, whose runs had their own cutoff and k-meshes, with no correction. The electrons' responses are plain r²SCAN's. The spectrum is of independent electrons on a finer mesh, with the empty bands raised by HSE06's shift. Tauc's line is fitted where α is 30,000 to 200,000 per cm, and no gap is given where it ends well below the cells' lowest transitions. The index is at 633 nm, from ε∞ in a finite field, with that spectrum's dispersion.", "check_against_measurements": {"summary": "Against measurements on dense films and bulk glasses of oxides and oxynitrides, this method's mean error, and its root-mean-square error in a change, were: density 1% low and 5% (45 cases); Young's modulus 18% low and 21% (29 cases); index 1% high and 3% (34 cases); dielectric constant κ 3% low and 37% (76 cases); Tauc gap 13% low and 23% (31 cases, and 1 with no value). Over amorphous materials of all sorts, they were 1% high and 2% for 50 bond lengths, and 1% high and 13% for 53 coordination numbers. No formation energy or thermal conductivity was compared.", "properties": {"density": {"bar": "met", "least_change_taken_as_resolved": "12%"}, "Young's modulus": {"bar": "missed, with an error in a change of 21% (23% among films), against a bar of 11% and 64% for predicting no change", "least_change_taken_as_resolved": "26%"}, "refractive index": {"bar": "missed, with an error in a change of 4.1% among films, against a bar of 3.5% and 19% for predicting no change", "least_change_taken_as_resolved": "7%"}, "dielectric constant κ": {"bar": "missed, with an error in a change of 37% (45% among films), against a bar of 15% and 90% for predicting no change", "least_change_taken_as_resolved": "57%"}, "mean bond length": {"bar": "missed, with an error in a change of 2.7% among films, against a bar of 2% and 22% for predicting no change", "least_change_taken_as_resolved": "4%"}, "mean coordination number": {"bar": "missed, with an error in a change of 13% (15% among films), against a bar of 10% and 69% for predicting no change", "least_change_taken_as_resolved": "17%"}}}, "atoms_in_the_cell": {"Ga": 8, "O": 64, "Sn": 17, "Zn": 8, "Zr": 5}, "density_g_per_cm3": 5.998, "youngs_modulus_gpa": 136.727, "mean_coordination": 5.395, "mean_bond_length_angstrom": 2.034, "formation_energy_ev_per_atom": -2.048, "bulk_modulus_gpa": 125.762, "shear_modulus_gpa": 51.837, "failures": [], "structure_from_the_learned_potential": {"cubic_cell_side_angstrom": 10.84, "positions_angstrom": {"Ga": [[4.716, 2.928, 0.493], [10.485, 5.129, 6.083], [9.523, 1.928, 5.826], [1.542, 9.248, 10.236], [7.901, 6.707, 4.544], [7.466, 10.795, 8.685], [8.911, 9.446, 0.349], [5.417, 10.012, 0.023]], "O": [[2.073, 4.83, 10.452], [1.464, 7.41, 9.692], [1.079, 6.72, 5.658], [6.29, 3.95, 0.388], [8.079, 5.027, 3.847], [7.986, 5.881, 1.345], [4.022, 3.003, 9.624], [4.99, 1.764, 5.88], [3.832, 7.888, 3.845], [1.922, 1.017, 3.163], [7.303, 0.949, 2.639], [3.467, 9.075, 9.717], [10.627, 8.716, 0.257], [10.215, 1.766, 4.072], [4.574, 7.837, 6.884], [10.366, 5.445, 0.469], [3.594, 3.569, 1.825], [0.769, 6.495, 2.425], [10.042, 0.955, 7.362], [10.497, 1.516, 0.748], [2.012, 8.924, 7.17], [5.069, 5.559, 5.332], [3.719, 0.713, 8.208], [5.805, 10.046, 9.066], [8.832, 3.378, 1.959], [6.6, 10.062, 4.622], [6.425, 7.836, 3.353], [1.234, 9.101, 3.555], [9.37, 3.571, 6.614], [9.648, 10.221, 2.222], [8.536, 5.412, 8.981], [7.15, 9.651, 0.777], [0.808, 5.028, 7.625], [8.018, 9.433, 7.598], [5.463, 7.088, 0.12], [7.054, 7.668, 5.86], [8.839, 0.009, 9.926], [1.358, 2.223, 9.339], [4.552, 0.664, 3.493], [10.018, 9.637, 5.573], [4.717, 9.385, 1.622], [2.663, 5.379, 3.564], [7.026, 1.739, 8.326], [1.583, 0.911, 6.016], [6.364, 6.649, 8.431], [0.721, 10.371, 8.943], [4.618, 0.997, 0.397], [9.006, 6.235, 6.166], [2.037, 10.609, 0.575], [5.329, 5.462, 2.6], [6.265, 4.082, 7.73], [10.302, 7.483, 8.124], [3.742, 3.866, 7.267], [5.932, 3.145, 3.588], [8.384, 7.716, 10.062], [4.137, 10.067, 5.838], [9.42, 2.875, 9.549], [0.702, 3.793, 2.006], [9.338, 7.263, 3.5], [7.866, 1.247, 5.595], [3.109, 6.903, 1.219], [3.273, 6.126, 8.38], [2.881, 2.965, 4.674], [10.832, 4.434, 4.402]], "Sn": [[0.541, 10.301, 6.864], [2.196, 5.129, 1.549], [10.462, 1.164, 9.478], [9.185, 1.38, 2.284], [6.998, 4.332, 2.292], [5.317, 8.481, 5.1], [6.283, 1.293, 4.363], [1.901, 7.271, 3.914], [4.963, 5.722, 7.275], [3.996, 9.582, 7.831], [4.874, 7.373, 2.08], [4.292, 4.309, 3.966], [1.465, 7.016, 7.617], [8.147, 3.573, 8.209], [1.114, 2.836, 3.708], [10.31, 6.96, 10.089], [3.243, 0.89, 4.976]], "Zn": [[3.543, 0.208, 1.918], [10.158, 8.937, 3.775], [3.565, 7.072, 10.132], [0.874, 10.463, 2.147], [10.266, 3.515, 0.353], [8.16, 10.093, 5.807], [2.889, 1.05, 9.977], [6.773, 9.726, 2.635]], "Zr": [[9.856, 5.45, 2.599], [2.276, 3.963, 8.749], [5.002, 2.342, 7.826], [8.184, 7.364, 7.673], [7.06, 6.051, 10.416]]}}, "structure_relaxed_by_dft": {"cubic_cell_side_angstrom": 10.823, "positions_angstrom": {"Ga": [[4.711, 2.91, 0.492], [10.47, 5.132, 6.073], [9.519, 1.931, 5.813], [1.539, 9.229, 10.232], [7.866, 6.7, 4.53], [7.453, 10.782, 8.67], [8.885, 9.416, 0.345], [5.37, 9.97, 0.005]], "O": [[2.089, 4.841, 10.428], [1.466, 7.396, 9.675], [1.079, 6.717, 5.648], [6.287, 3.943, 0.378], [8.064, 5.007, 3.847], [7.981, 5.872, 1.347], [4.02, 3.01, 9.602], [4.984, 1.752, 5.875], [3.831, 7.859, 3.851], [1.918, 1.014, 3.154], [7.279, 0.952, 2.616], [3.479, 9.062, 9.721], [10.615, 8.691, 0.268], [10.201, 1.755, 4.055], [4.552, 7.817, 6.871], [10.363, 5.431, 0.47], [3.585, 3.556, 1.826], [0.765, 6.486, 2.419], [10.024, 0.959, 7.361], [10.483, 1.498, 0.747], [2.016, 8.916, 7.175], [5.085, 5.551, 5.321], [3.692, 0.715, 8.192], [5.792, 10.014, 9.02], [8.817, 3.364, 1.952], [6.586, 10.049, 4.614], [6.427, 7.816, 3.348], [1.245, 9.093, 3.549], [9.363, 3.575, 6.608], [9.612, 10.193, 2.22], [8.543, 5.415, 8.968], [7.113, 9.624, 0.757], [0.805, 5.022, 7.619], [8.023, 9.425, 7.582], [5.449, 7.077, 0.116], [7.028, 7.661, 5.867], [8.827, 0.007, 9.913], [1.35, 2.227, 9.319], [4.544, 0.662, 3.486], [10.013, 9.617, 5.567], [4.695, 9.362, 1.633], [2.653, 5.362, 3.57], [7.012, 1.748, 8.312], [1.563, 0.913, 5.998], [6.358, 6.645, 8.422], [0.723, 10.357, 8.938], [4.608, 0.982, 0.383], [8.993, 6.241, 6.149], [2.028, 10.597, 0.583], [5.322, 5.454, 2.591], [6.255, 4.085, 7.732], [10.294, 7.48, 8.111], [3.75, 3.869, 7.247], [5.926, 3.142, 3.591], [8.372, 7.704, 10.05], [4.116, 10.045, 5.822], [9.39, 2.87, 9.544], [0.702, 3.783, 2.0], [9.319, 7.252, 3.489], [7.856, 1.257, 5.571], [3.098, 6.894, 1.232], [3.269, 6.118, 8.36], [2.884, 2.958, 4.671], [10.816, 4.418, 4.396]], "Sn": [[0.537, 10.285, 6.865], [2.191, 5.117, 1.545], [10.443, 1.166, 9.47], [9.165, 1.373, 2.278], [6.99, 4.318, 2.289], [5.307, 8.472, 5.093], [6.27, 1.29, 4.35], [1.9, 7.259, 3.9], [4.962, 5.719, 7.265], [3.996, 9.566, 7.823], [4.868, 7.363, 2.079], [4.291, 4.307, 3.964], [1.471, 7.009, 7.605], [8.141, 3.584, 8.196], [1.118, 2.83, 3.7], [10.299, 6.94, 10.074], [3.238, 0.889, 4.97]], "Zn": [[3.526, 0.212, 1.918], [10.144, 8.92, 3.77], [3.549, 7.041, 10.123], [0.855, 10.449, 2.145], [10.247, 3.506, 0.355], [8.153, 10.081, 5.784], [2.864, 1.048, 9.966], [6.766, 9.719, 2.622]], "Zr": [[9.837, 5.445, 2.596], [2.276, 3.961, 8.728], [5.003, 2.332, 7.818], [8.177, 7.364, 7.657], [7.049, 6.039, 10.4]]}}, "run_times": ["melt and quench on the learned potential PET-MAD-S 1.6 (with VASP's single points, to correct its pressure), 6 runs (100 to 102 atoms): 2,540 to 4,391 s each on 16 vCPUs (AMD EPYC, Intel Xeon).", "r²SCAN+rVV10 relaxation in VASP, 6 runs (100 to 102 atoms): 714 to 4,643 s each on 16 vCPUs (AMD EPYC, Intel Xeon).", "r²SCAN response to a field in VASP, 4 runs (100 to 102 atoms): 2,000 to 4,301 s each on 16 vCPUs (AMD EPYC).", "r²SCAN+rVV10 force constants in VASP, 4 runs (100 to 102 atoms): 1,319 to 7,424 s each on 16 vCPUs (AMD EPYC, Intel Xeon).", "r²SCAN+rVV10 elastic constants in VASP, 6 runs (100 to 102 atoms): 2,092 to 14,089 s each on 16 vCPUs (AMD EPYC).", "HSE06 levels in VASP, 4 runs (100 to 102 atoms): 331 to 502 s each on 16 vCPUs (AMD EPYC).", "r²SCAN optical spectrum in VASP, 4 runs (100 to 102 atoms): 1,256 to 3,335 s each on 16 vCPUs (AMD EPYC, Intel Xeon)."]}